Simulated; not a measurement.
{"formula": "La2MgSiO6", "space_group": "R-3", "property": "spin–orbit splittings at the band edges", "method": {"name": "r²SCAN with spin–orbit coupling", "program": "dft", "known_error": "In our tests on 11 semiconductors with no atom heavier than tellurium, r²SCAN's split-off energies were typically 5% under the measured ones (in Carrier and Wei, arXiv:cond-mat/0403409), while its gaps are usually too narrow, and its spin splittings have had only one test against measurement (Sakano et al., arXiv:1205.3005)."}, "notes": ["The bands, and so the gap, were made self-consistent with spin–orbit coupling, with no atom moved.", "The crystal has an inversion, which with time reversal keeps every level twofold, so no band's spins are split.", "Coordinates of k are in the reciprocal axes of the conventional cell.", "The remaining notes are on the crystal's structure and ground state.", "The gap in r²SCAN is typically 20 to 30% too narrow, by our tests."], "values": {"r²SCAN_gap_without_the_coupling_eV": 4.44, "r²SCAN_gap_with_the_coupling_eV": 4.44, "valence_top_at": "zone-boundary point k = (0, 0.5, 1)", "conduction_bottom_at": "Γ", "valence_spin_splitting_meV": 0, "valence_spin_splitting_coefficient_α_eV_Å": 0, "conduction_spin_splitting_meV": 0, "conduction_spin_splitting_coefficient_α_eV_Å": 0}, "structure": {"cell": {"a": 5.399, "c": 13.144}, "sites": [["La", "6c", 0, 0, 0.2502], ["Mg", "3a", 0, 0, 0], ["Si", "3b", 0, 0, 0.5], ["O", "18f", 0.0219, 0.4745, 0.2452]], "relaxed_in": "r²SCAN", "starting_structure": "a calculated one from the Alexandria database"}, "ground_state": {"method": "r²SCAN", "program": "dft", "energy_above_hull_meV_per_atom": 38, "magnetic_order": "none"}, "notes_on_the_results": {"notes": ["Without the coupling, neither edge is a threefold level that lies clear of the other bands, so no split-off energy is given."]}, "run_times": {"this_property": ["r²SCAN+SOC single point with band energies (10 atoms, 98 k-points, with a search for the band edges over many further k-points): 7 s on 16 vCPUs (AMD EPYC)."]}}